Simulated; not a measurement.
{"formula": "Ni2IrZn8", "space_group": "C2/m", "property": "Mössbauer parameters", "of": {"nucleus": "193Ir"}, "method": {"name": "r²SCAN", "program": "dft", "known_error": "These runs use's own PAW data, which differ from the ground state's."}, "notes": ["Spin–orbit coupling is left out, which can move the gradients at and beside Ir. In our tests it moved some heavy elements' by next to nothing, and Bi's in Bi₂Se₃ by over half."], "values": {"sites": {"Ir": {"isomer_shift_mm_per_s": -0.75, "quadrupole_splitting_mm_per_s": -1.63, "Vzz_1e21_V_per_m2": -10.5, "asymmetry": 0.16, "Vzz_axis": "at 63° to its shortest bond (to Zn)"}}}, "structure": {"cell": {"a": 13.242, "b": 3.785, "c": 6.1, "beta": 111.1}, "sites": [["Ni", "4i", 0.273, 0, 0.351], ["Ir", "2a", 0, 0, 0], ["Zn", "4i", 0.1058, 0, 0.4586], ["Zn", "4i", 0.1813, 0, 0.9077], ["Zn", "4i", 0.3558, 0, 0.8006], ["Zn", "4i", 0.4555, 0, 0.2691]], "relaxed_in": "r²SCAN", "starting_structure": "a calculated one from the Alexandria database"}, "ground_state": {"method": "r²SCAN", "program": "dft", "energy_above_hull_meV_per_atom": 32, "magnetic_order": "none"}, "notes_on_the_results": {"notes": ["The parameters are for atoms at rest. Velocities are for the γ ray of 73 keV. The splitting has the sign of eQVzz, for the ground level's tabulated quadrupole moment Q of +751 mb (Stone, IAEA, INDC(NDS)-0833, 2021).", "By Löwdin's projections in the DFT code, Ir's d orbitals hold 8.65 electrons, and dxy + dx²−y² − (dxz + dyz)/2 − dz² is +0.01, with z along the axis of Vzz. These counts move charge from anions to cations, so they compare only between sites with like neighbours, and to about 0.03 electron. A positive imbalance makes Vzz more positive, but uneven p orbitals, which aren't counted, often outweigh it.", "The isomer shift is against Ir metal, from the density at the nucleus by a straight line that is fitted to the measured shifts of 7 sites. So few sites make the known error itself unsure, and five of them are complex ions, which we calculated in salts of our own choice."]}, "run_times": {"this_property": ["r²SCAN single point with electric field gradients (11 atoms, 1,536 k-points): 84 s on 4 vCPUs (Intel Xeon).", "r²SCAN single point with electric field gradients on a coarser k-mesh as a check (11 atoms, 648 k-points): 50 s on 4 vCPUs (Intel Xeon).", "r²SCAN single point (11 atoms, 648 k-points): 19 s on 16 vCPUs (AMD EPYC).", "Together these used 14 vCPU-minutes."]}}